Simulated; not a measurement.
{"formula": "Ir2Pt", "space_group": "I4/mmm", "property": "relaxed structure and formation energy", "method": {"name": "r²SCAN", "program": "dft", "known_error": "On alloys and other crystals with few anions or none in our tests, it missed measured formation enthalpies by 0.05 eV per atom and volumes by 1.5% on average. Its competing phases and elements may have used any of our builds. Put on one zero, their energies agreed within 0.13 meV per atom in nine of ten, but about one magnetic run in fifty ended in another state."}, "notes": ["A learned potential took the relaxation's first steps, and DFT finished it. No distortion of lower symmetry was looked for, except any that an order of spins or orbitals brings, so the crystal may be unstable against one.", "The values with spin–orbit coupling rest on a further run, with no atom moved. All the others leave it out.", "The hull is built from a list of measured and predicted phases of these elements, in the same method. Most of those were relaxed by a learned potential and then loosely by DFT, which in a few left the potential's cell as it was.", "In our tests the cohesive energies of 22 transition metals missed by 0.4 eV per atom on average, and a compound carries its elements' errors in proportion.", "The states at the Fermi level are averaged over about 0.1 eV.", "The formation energy is relative to fcc Ir and fcc Pt.", "Our list of phases has no other structure of this formula, so none was compared."], "structure": {"cell": {"a": 2.737, "c": 11.692}, "sites": [["Ir", "4e", 0, 0, 0.3276], ["Pt", "2a", 0, 0, 0]], "relaxed_in": "r²SCAN", "before_relaxation": {"source": "a calculated one from the Alexandria database", "space_group": "I4/mmm", "cell": {"a": 2.758, "c": 11.775}, "sites": [["Ir", "4e", 0, 0, 0.3279], ["Pt", "2a", 0, 0, 0]]}}, "values": {"formation_energy_eV_per_atom": 0.051, "energy_above_hull_meV_per_atom": 51, "cohesive_energy_eV_per_atom": 6.59, "band_gap_eV": 0.0, "states_at_fermi_level_per_eV_per_atom": 1.16, "unenhanced_sommerfeld_coefficient_mJ_per_K2_per_mol_of_atoms": 2.74, "density_g_per_cm3": 21.98, "volume_Å3_per_atom": 14.59, "magnetic_order": "none", "formation_energy_with_spin_orbit_eV_per_atom": 0.052, "band_gap_with_spin_orbit_eV": 0.0, "states_at_fermi_level_with_spin_orbit_per_eV_per_atom": 1.14, "dimensions_of_bonding": 3, "is_polar": false, "nearest_neighbours_Å": {"Ir–Ir": 2.65, "Pt–Pt": 2.74}, "neighbours": {"Ir": "8 Ir (4 at 2.65 and 4 at 2.74 Å) and 4 Pt at 2.79 Å [cuboctahedron]", "Pt": "4 Pt at 2.74 Å and 8 Ir at 2.79 Å [cuboctahedron]"}, "lowest_mixture_of_other_formulas": [{"formula": "Ir", "share_of_atoms": 0.667}, {"formula": "Pt", "share_of_atoms": 0.333}], "energy_above_that_mixture_meV_per_atom": 51}, "notes_on_the_results": {"notes": ["No lower state came from starting with parallel or opposed spins."]}, "run_times": {"relaxation_and_ground_state": ["The learned potential PET-MAD, first guess at the structure, which DFT may not use (3 atoms): 12 s on 4 vCPUs (Intel Xeon).", "r²SCAN single point, 15 runs: from 6 s (3 atoms, 800 k-points, light settings) to 17 s (6 atoms, 400 k-points, spin-polarised, light settings) on 4 vCPUs (Intel Xeon), summing to 3.0 min.", "r²SCAN relaxation (3 atoms, 1,125 k-points, 5 steps): 20 s on 4 vCPUs (Intel Xeon).", "r²SCAN relaxation (3 atoms, 4,608 k-points, 5 steps): 10 s on 16 vCPUs (Intel Xeon).", "r²SCAN single point with band energies (3 atoms, 1,125 k-points, bands at 387 k-points): 10 s on 4 vCPUs (Intel Xeon).", "r²SCAN single point with density of states (3 atoms, 3,087 k-points): 18 s on 4 vCPUs (Intel Xeon).", "r²SCAN+SOC single point with density of states (3 atoms, 3,087 k-points): 19 s on 16 vCPUs (Intel Xeon).", "Together these used 24 vCPU-minutes."]}}